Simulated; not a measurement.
{"formula": "VMnRuSi", "space_group": "F-43m", "property": "relaxed structure and formation energy", "method": {"name": "r²SCAN", "program": "dft", "known_error": "On alloys and other crystals with few anions or none in our tests, it missed measured formation enthalpies by 0.05 eV per atom and volumes by 1.5% on average. Its competing phases and elements may have used one too. Put on one zero, their energies agreed within 0.13 meV per atom in nine of ten, but about one magnetic run in fifty ended in another state."}, "notes": ["A learned potential took the relaxation's first steps, and DFT finished it. No distortion of lower symmetry was looked for, except any that an order of spins or orbitals brings, so the crystal may be unstable against one.", "The hull is built from a list of measured and predicted phases of these elements, in the same method. Most of those were relaxed by a learned potential and then loosely by DFT, which in a few left the potential's cell as it was.", "In our tests the cohesive energies of 22 transition metals missed by 0.4 eV per atom on average, and a compound carries its elements' errors in proportion.", "The states at the Fermi level are averaged over about 0.1 eV.", "Our list of phases has no other structure of this formula, so none was compared."], "values": {"formation_energy_eV_per_atom": -0.539, "energy_above_hull_meV_per_atom": 3, "cohesive_energy_eV_per_atom": 5.26, "band_gap_eV": 0.0, "states_at_fermi_level_per_eV_per_atom": 0.16, "unenhanced_sommerfeld_coefficient_mJ_per_K2_per_mol_of_atoms": 0.37, "density_g_per_cm3": 8.16, "volume_Å3_per_atom": 11.96, "magnetic_order": "none", "dimensions_of_bonding": 3, "is_polar": false, "nearest_neighbours_Å": {"Mn–Si": 2.5, "V–Mn": 2.5, "V–Ru": 2.5}, "neighbours": {"V": "4 Mn at 2.50 Å, 4 Ru at 2.50 Å and 6 Si at 2.88 Å", "Mn": "4 Si at 2.50 Å, 4 V at 2.50 Å and 6 Ru at 2.88 Å", "Ru": "4 V at 2.50 Å, 4 Si at 2.50 Å and 6 Mn at 2.88 Å", "Si": "4 Mn at 2.50 Å, 4 Ru at 2.50 Å and 6 V at 2.88 Å"}, "lowest_mixture_of_other_formulas": [{"formula": "VMnRu4Si2", "space_group": "R-3m", "share_of_atoms": 0.462, "formation_energy_eV_per_atom": -0.63, "structure_is_by_analogy": true}, {"formula": "Mn2VSi", "space_group": "Fm-3m", "share_of_atoms": 0.385, "formation_energy_eV_per_atom": -0.402, "structure_is_from": "the Materials Project"}, {"formula": "V5RuSi2", "space_group": "P-4m2", "share_of_atoms": 0.154, "formation_energy_eV_per_atom": -0.633, "structure_is_by_analogy": true}], "energy_above_that_mixture_meV_per_atom": 3}, "structure": {"cell": {"a": 5.762}, "sites": [["V", "4a", 0, 0, 0], ["Mn", "4c", 0.25, 0.25, 0.25], ["Ru", "4d", 0.75, 0.75, 0.75], ["Si", "4b", 0.5, 0.5, 0.5]], "relaxed_in": "r²SCAN", "before_relaxation": {"source": "a calculated one from the Open Quantum Materials Database", "space_group": "F-43m", "cell": {"a": 5.789}, "sites": [["V", "4a", 0, 0, 0], ["Mn", "4c", 0.25, 0.25, 0.25], ["Ru", "4d", 0.75, 0.75, 0.75], ["Si", "4b", 0.5, 0.5, 0.5]]}}, "notes_on_the_results": {"notes": ["The formation energy is relative to bcc V, antiferromagnetic δ-Mn (lower in r²SCAN than its usual form), hcp Ru and diamond Si.", "The relaxed crystal is itself among the listed phases, one from OQMD.", "No lower state came from starting with parallel or opposed spins.", "It has no gap, as the valence and conduction bands overlap, by at least 0.35 eV."]}, "run_times": {"relaxation_and_ground_state": ["The learned potential PET-OMat, first guess at the structure, which DFT may not use (4 atoms): 10 s on 4 vCPUs (Intel Xeon).", "r²SCAN single point, 6 runs: from 5 s (4 atoms, 9×9×9 k-mesh, light settings) to 13 s (8 atoms, 256 k-points, spin-polarised, light settings) on 4 vCPUs (AMD EPYC), summing to 51 s.", "r²SCAN relaxation, 2 runs (4 atoms): 8 s (9×9×9 k-mesh, 5 steps) and 11 s (16×16×16 k-mesh, 2 steps) on 4 vCPUs (AMD EPYC).", "r²SCAN single point (4 atoms, 8×8×8 k-mesh, spin-polarised, light settings): 11 s on 4 vCPUs (AMD EPYC).", "r²SCAN single point with band energies, 4 runs (4 atoms, 1,024 k-points): from 7 s (bands at 15 k-points) to 19 s (bands at 468 k-points) on 4 vCPUs (AMD EPYC), summing to 43 s.", "Together these used 8.9 vCPU-minutes."]}}